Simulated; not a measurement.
{"formula": "C12H11Cl3N3Ru", "space_group": "P-1", "property": "Bader charges", "method": {"name": "r²SCAN+rVV10, with Bader's analysis of the density", "program": "our DFT code", "known_error": "In our tests on over 100 crystals, our DFT code's and VASP's mean charges of an element differed by 0.01 e in the median, and by about 0.3 e at most, in perchlorates, where our DFT code's match a calculation with all the electrons."}, "notes": ["Sites are numbered by element in the order of the structure's list, and are given only where an element's atoms differ by 0.05 e or more.", "A Bader charge is not an oxidation state: in a salt it's usually smaller, and in an alloy it also counts how the atoms share the space.", "Our own script averages the atoms' charges, and gives any maximum of the density on a bond between two like atoms of a non-metal or metalloid to those atoms.", "The remaining notes are on the crystal's structure and ground state.", "Without a U, the gap in r²SCAN+rVV10 of a compound with moments on an open d shell can be several times too narrow.", "r²SCAN+rVV10 can choose the wrong magnetic order, or give one to a crystal that really has none."], "caution": "The crystal's structure or ground state is in some doubt; see the notes after the results.", "structure": {"cell": {"a": 6.843, "b": 7.954, "c": 12.602, "alpha": 87.04, "beta": 88.87, "gamma": 88.97}, "sites": [["Ru", "2i", 0.1809, 0.362, 0.27], ["C", "2i", -0.0051, 0.8607, 0.1874], ["C", "2i", 0.0919, 0.7062, 0.1992], ["C", "2i", 0.1227, 0.8238, 0.575], ["C", "2i", 0.1467, 0.3925, 0.6793], ["C", "2i", 0.1771, 0.1124, 0.7558], ["C", "2i", 0.2487, 0.2407, 0.6876], ["C", "2i", 0.2692, 0.8902, 0.5016], ["C", "2i", 0.2799, 0.6683, 0.1493], ["C", "2i", 0.3506, 0.4131, 0.9196], ["C", "2i", 0.3799, 0.7815, 0.0812], ["C", "2i", 0.4341, 0.2606, 0.9548], ["C", "2i", 0.4587, 0.5225, 0.854], ["N", "2i", 0.0082, 0.7674, 0.6342], ["N", "2i", 0.0191, 0.5813, 0.2653], ["N", "2i", 0.3583, 0.5149, 0.1779], ["H", "2i", 0.0542, 0.9615, 0.1364], ["H", "2i", 0.1978, 0.4955, 0.6275], ["H", "2i", 0.2046, 0.45, 0.9445], ["H", "2i", 0.2542, -0.0074, 0.7652], ["H", "2i", 0.2417, 0.8503, 0.4217], ["H", "2i", 0.2669, 0.0276, 0.4993], ["H", "2i", 0.3116, 0.9007, 0.0576], ["H", "2i", 0.3837, 0.2273, 0.6424], ["H", "2i", 0.3541, 0.1777, 1.0102], ["H", "2i", 0.4121, 0.8414, 0.5272], ["H", "2i", 0.4015, 0.6448, 0.827], ["Cl", "2i", 0.0083, 0.2863, 0.1192], ["Cl", "2i", 0.334, 0.451, 0.4195], ["Cl", "2i", 0.3843, 0.1173, 0.2623]], "relaxed_in": "r²SCAN+rVV10", "starting_structure": "a measured one from the Crystallography Open Database"}, "values": {"mean_charges_e": {"Ru": 1.41, "C": 0.25, "N": -1.3, "H": 0.11, "Cl": -0.57}, "charges_of_unlike_sites_e": {"C1": 0.01, "C2": 0.49, "C3": 0.96, "C4": 0.52, "C5": -0.02, "C6": -0.01, "C7": 0.07, "C8": 0.5, "C9": 0.0, "C10": 0.01, "C11": -0.01, "C12": 0.5, "N1": -1.35, "N2": -1.28, "N3": -1.26, "H1": 0.12, "H2": 0.13, "H3": 0.12, "H4": 0.12, "H5": 0.11, "H6": 0.1, "H7": 0.08, "H8": 0.09, "H9": 0.09, "H10": 0.12, "H11": 0.13, "Cl1": -0.57, "Cl2": -0.54, "Cl3": -0.61}, "mean_basin_volumes_Å3": {"Ru": 12.5, "C": 10.4, "N": 13.4, "H": 6.1, "Cl": 31.5}}, "ground_state": {"method": "r²SCAN+rVV10", "program": "our DFT code", "energy_above_hull_meV_per_atom": 242, "magnetic_order": "ferromagnetic", "kind_of_order_is_decided_in_this_method": false}, "notes_on_the_results": {"notes": ["The remaining notes are on the crystal's structure and ground state.", "Its volume ends 5% smaller than in the measured structure from which it began. The calculation leaves out thermal and zero-point expansion.", "The magnetic order is undecided, since the lowest states are too close to rank with confidence.", "The ground state leaves out spin–orbit coupling, which is strong on Ru, and can change or remove the moments, and with them the order and any gap."]}, "run_times": {"this_property": ["Our DFT code, r²SCAN+rVV10 single point with Bader charges (60 atoms, 60 k-points, spin-polarised): 1.8 min on 16 vCPUs (AMD EPYC)."]}}